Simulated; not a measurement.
{"formula": "Zr8C4O", "space_group": "P-4m2", "property": "plasma frequency and Fermi velocity", "method": {"name": "r²SCAN", "program": "The DFT code and BoltzTraP2 26.3.1", "known_error": "In our tests on 28 metals, its plasma frequencies missed the measured ones by 13% in the median and were mostly too high, most of all in the magnets Fe and FeSn, at 1.7 and 2.6 times the measured."}, "notes": ["BoltzTraP2 interpolated the bands from 660 irreducible k-points. The sums over the Fermi surface are at 300 K, without spin–orbit coupling. The plasma frequency is Drude's, unscreened. All electrons are taken to have one mean free path λ, which isn't calculated. Correlations that make electrons heavier are left out."], "values": {"plasma_frequency_eV": 3.08, "rms_fermi_velocity_1e5_m_per_s": 3.76, "resistivity_times_mean_free_path_1e-16_ohm_m2": 20.6, "lowest_plasma_frequency_eV": 2.9, "highest_plasma_frequency_eV": 3.42, "resistivity_times_mean_free_path_along_best_axis_1e-16_ohm_m2": 17.3, "resistivity_times_mean_free_path_along_worst_axis_1e-16_ohm_m2": 22.7}, "structure": {"cell": {"a": 4.634, "c": 9.59}, "sites": [["Zr", "2e", 0, 0, 0.2422], ["Zr", "2f", 0.5, 0.5, 0.2612], ["Zr", "2g", 0, 0.5, 0.0141], ["Zr", "2g", 0, 0.5, 0.487], ["C", "1a", 0, 0, 0], ["C", "1c", 0.5, 0.5, 0.5], ["C", "2g", 0, 0.5, 0.2442], ["O", "1b", 0.5, 0.5, 0]], "relaxed_in": "r²SCAN", "starting_structure": "a calculated one, made by putting other elements into a structure from the Materials Project or the Crystallography Open Database and relaxing it with the learned potential PET-OMat"}, "ground_state": {"method": "r²SCAN", "program": "dft", "energy_above_hull_meV_per_atom": 73, "magnetic_order": "none"}, "notes_on_the_results": {"notes": ["The plasma frequency is 2.90 eV in the ab plane and 3.42 along c, with a root mean square of 3.08.", "The resistivity times λ is 22.7 × 10⁻¹⁶ Ω m² in the ab plane and 17.3 along c, with a harmonic mean of 20.6."]}, "run_times": {"this_property": ["r²SCAN single point with band energies (13 atoms, 216 k-points, bands at 50 k-points): 41 s on 4 vCPUs (Intel Xeon).", "r²SCAN single point with band energies, 6 runs (13 atoms, 216 k-points): from 10 s (bands at 108 k-points) to 43 s (bands at 660 k-points) on 16 vCPUs (AMD EPYC), summing to 2.5 min.", "BoltzTraP2, band interpolation and Boltzmann transport, 4 runs (13 atoms): from 3 s (7 bands, 50 irreducible k-points) to 5 s (8 bands, 660 irreducible k-points) on 4 vCPUs (Intel Xeon), summing to 15 s.", "Together these used 43 vCPU-minutes."]}}